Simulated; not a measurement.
{"formula": "BiSe2", "space_group": "C2/m", "property": "electronic permittivity and Born charges", "method": {"name": "HSE06 perturbation theory, with the ions held, on the structure from r²SCAN+rVV10", "program": "dft", "known_error": "In our tests of HSE06 on 19 crystals without moments, the electronic permittivity was typically 2% from the measured one, and at worst 35% too low."}, "notes": ["The structure's stability wasn't tested in HSE06.", "The remaining notes are on the crystal's structure and ground state.", "The ground state's two gaps alone don't show whether spin–orbit coupling has inverted the bands.", "Without spin–orbit coupling, the gap in r²SCAN+rVV10 of a compound of Pb, Bi or Po can be far wider than the real one, as it is in PbTe and Bi₂Te₃.", "With spin–orbit coupling a gap in r²SCAN+rVV10 is usually too narrow, unless the bands are inverted, so it needn't be nearer the real one than the gap without."], "caution": "Some of these results are doubtful; see the notes after them.", "values": {"electronic_permittivity": null, "refractive_index": null, "principal_refractive_indices": null, "birefringence": null, "reflectance_below_the_gap": null, "electronic_polarisability_Å3_per_formula_unit": null, "electronic_permittivity_tensor": null, "born_charges_e": null}, "structure": {"cell": {"a": 16.75, "b": 4.163, "c": 12.068, "beta": 127.48}, "sites": [["Bi", "4i", 0.1102, 0, 0.3941], ["Bi", "4i", 0.1988, 0, 0.0945], ["Se", "4i", 0.1551, 0, 0.8367], ["Se", "4i", 0.2895, 0, 0.6558], ["Se", "4i", 0.4152, 0, 0.4567], ["Se", "4i", 0.4635, 0, 0.0591]], "relaxed_in": "r²SCAN+rVV10", "starting_structure": "a calculated one from the Materials Project"}, "ground_state": {"method": "r²SCAN+rVV10", "program": "dft", "energy_above_hull_meV_per_atom": 15, "magnetic_order": "none"}, "notes_on_the_results": {"notes": ["The numbers that follow are only as calculated, and are too unsure to count as results. The response to a field didn't converge with the k-points of our usual mesh, and no finer one was run.", "Electronic permittivity ε∞, with the ions held: 14.83 along b, and from 9.47 to 14.88 in the plane of a and c, with a mean of 13.06. Well below the gap and above the vibrations, the mean gives a refractive index of 3.614, and the birefringence is 0.781. Light that passes straight through the layers has indices of 3.851 and 3.858, which differ by 0.006.", "Born charges in e, as means over directions: Bi1 +5.27 (principal values +3.31, +5.41 and +7.09), Bi2 +5.22 (principal values +3.73, +4.93 and +7.02), Se1 −3.11 (principal values −3.71, −3.55 and −2.07), Se2 −3.36 (principal values −4.46, −3.44 and −2.17), Se3 −1.88 (principal values −2.89, −2.30 and −0.43), Se4 −2.15 (principal values −3.05, −2.91 and −0.50).", "Where the gap without exact exchange is narrow or closed, as it is here, HSE06's electronic permittivity can be far off.", "Spin–orbit coupling may invert the bands, and these values, which leave it out, could then be far off."]}, "run_times": {"this_property": ["HSE06 single point (12 atoms, 36 k-points): 80 s on 16 vCPUs (AMD EPYC).", "HSE06 DFPT permittivity and Born charges with their ground state (12 atoms, 36 k-points): 44 min on 16 vCPUs (Intel Xeon).", "Together these used 12 vCPU-hours."]}}